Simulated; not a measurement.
{"series": "A molecule breaks one of a surface atom's bonds (the etchant: HF; the proton's relay: none; the surface: Si(100)-(2×1), with one H on each dimer atom; the site: 1; the bond: to *SiH (a dimer bond); the atom's bonds to the solid: 3)", "what_changes": "the atom's end groups", "about": "These values are gathered from the members' own records, and the series may have further members that aren't given here. A pair of members is compared in the methods that have both. The methods disagree on it if two put it in opposite orders, each by more than any stated margin, and it's otherwise too close to tell if one is within that margin. Signs are counted likewise. A percentage is null where the mean size is within the margin. Agreement between methods doesn't show that they're right.", "quantities": [{"quantity": "the barrier from the lowest earlier minimum on the surface to the saddle, in eV", "methods_and_checks": ["Plane-wave PAW DFT on slabs in the DFT code, with no zero-point terms. A learned potential proposed the structures, r²SCAN+rVV10 converged them, and any other method is a single point on those. Where 17 saddles from the same search were set against experiments, mostly for small molecules on silicon and metals, r²SCAN+rVV10's energy from the gas was off by 0.38 eV on average (70% of their mean size), and too low in 16. Against seven measured activation energies of eliminations from silanes, halodisilanes and germanes in the gas, r²SCAN+rVV10 with zero-point terms was off by 0.18 eV on average (8%), and missed our mark on the changes between like reactions (0.28 eV off, or about 100% of their mean size). On those molecules ωB97M-V (7%) and CCSD(T) (5%) met our marks. The highest step of one atom's removal didn't predict the measured activation energies of eight whole etches of Si and SiO₂, and missed our mark. Three of those, all by halogens or their atoms, had a stage for which no path to a stable product was found, and the other five were off by 0.8 eV on average (about 80%). RPBE has no dispersion term, so can put a state that dispersion binds, as it does a large adsorbed molecule, far too high. The methods' agreement is therefore also counted without it. A value “on a cluster” is a hybrid's on the slab, corrected to the named method on a cluster that is cut from it, and so isn't independent of that hybrid's."], "members": [{"member": "(OH)", "note": "Its own record lists a doubt.", "r²SCAN+rVV10": 1.59, "CCSD(T) on a cluster": 1.89, "HSE06-D3(BJ)": 1.71, "rev-vdW-DF2": 1.5, "RPBE": 1.58, "ωB97M-V": 1.75}, {"member": "F", "note": "Its own record lists a doubt.", "r²SCAN+rVV10": 1.46, "CCSD(T) on a cluster": 1.74, "HSE06-D3(BJ)": 1.55, "rev-vdW-DF2": 1.4, "RPBE": 1.48, "ωB97M-V": 1.61}, {"member": "H", "note": "Its own record lists a doubt.", "r²SCAN+rVV10": 1.55, "CCSD(T) on a cluster": 1.83, "HSE06-D3(BJ)": 1.61, "rev-vdW-DF2": 1.44, "RPBE": 1.5, "ωB97M-V": 1.71}], "agreement": {"margin": 0.03, "all methods but CCSD(T) on a cluster and RPBE": {"on_each_member's_sign": {"agree": 3, "disagree": 0}, "on_each_pair's_order": {"agree": 3, "disagree": 0}}, "all methods": {"on_each_member's_sign": {"agree": 3, "disagree": 0}, "on_each_pair's_order": {"agree": 2, "disagree": 0, "too_close_to_tell": 1}}, "HSE06-D3(BJ) against r²SCAN+rVV10": {"on_each_member's_sign": {"agree": 3, "disagree": 0}, "on_each_pair's_order": {"agree": 3, "disagree": 0}, "mean_difference": 0.09, "mean_absolute_difference_as_percent_of_the_mean_size": 5.9, "mean_absolute_difference_in_changes_between_members_as_percent_of_their_mean_size": 46.2}, "rev-vdW-DF2 against r²SCAN+rVV10": {"on_each_member's_sign": {"agree": 3, "disagree": 0}, "on_each_pair's_order": {"agree": 3, "disagree": 0}, "mean_difference": -0.0867, "mean_absolute_difference_as_percent_of_the_mean_size": 5.7, "mean_absolute_difference_in_changes_between_members_as_percent_of_their_mean_size": 38.5}, "ωB97M-V against r²SCAN+rVV10": {"on_each_member's_sign": {"agree": 3, "disagree": 0}, "on_each_pair's_order": {"agree": 3, "disagree": 0}, "mean_difference": 0.157, "mean_absolute_difference_as_percent_of_the_mean_size": 10.2, "mean_absolute_difference_in_changes_between_members_as_percent_of_their_mean_size": 7.7}, "CCSD(T) on a cluster against r²SCAN+rVV10": {"on_each_member's_sign": {"agree": 3, "disagree": 0}, "on_each_pair's_order": {"agree": 3, "disagree": 0}, "mean_difference": 0.287, "mean_absolute_difference_as_percent_of_the_mean_size": 18.7, "mean_absolute_difference_in_changes_between_members_as_percent_of_their_mean_size": 15.4}, "RPBE against r²SCAN+rVV10": {"on_each_member's_sign": {"agree": 3, "disagree": 0}, "on_each_pair's_order": {"agree": 2, "disagree": 0, "too_close_to_tell": 1}, "mean_difference": -0.0133, "mean_absolute_difference_as_percent_of_the_mean_size": 1.7, "mean_absolute_difference_in_changes_between_members_as_percent_of_their_mean_size": 53.8}}}, {"quantity": "the largest rise on the whole way from the reactants to the products, any desorption included, in eV", "methods_and_checks": ["Plane-wave PAW DFT on slabs in the DFT code, with no zero-point terms. A learned potential proposed the structures, r²SCAN+rVV10 converged them, and any other method is a single point on those. Where 17 saddles from the same search were set against experiments, mostly for small molecules on silicon and metals, r²SCAN+rVV10's energy from the gas was off by 0.38 eV on average (70% of their mean size), and too low in 16. Against seven measured activation energies of eliminations from silanes, halodisilanes and germanes in the gas, r²SCAN+rVV10 with zero-point terms was off by 0.18 eV on average (8%), and missed our mark on the changes between like reactions (0.28 eV off, or about 100% of their mean size). On those molecules ωB97M-V (7%) and CCSD(T) (5%) met our marks. The highest step of one atom's removal didn't predict the measured activation energies of eight whole etches of Si and SiO₂, and missed our mark. Three of those, all by halogens or their atoms, had a stage for which no path to a stable product was found, and the other five were off by 0.8 eV on average (about 80%). RPBE has no dispersion term, so can put a state that dispersion binds, as it does a large adsorbed molecule, far too high. The methods' agreement is therefore also counted without it. A value “on a cluster” is a hybrid's on the slab, corrected to the named method on a cluster that is cut from it, and so isn't independent of that hybrid's."], "members": [{"member": "(OH)", "note": "Its own record lists a doubt.", "r²SCAN+rVV10": 1.59, "CCSD(T) on a cluster": 1.89, "HSE06-D3(BJ)": 1.71, "rev-vdW-DF2": 1.5, "RPBE": 1.58, "ωB97M-V": 1.75}, {"member": "F", "note": "Its own record lists a doubt.", "r²SCAN+rVV10": 1.46, "CCSD(T) on a cluster": 1.74, "HSE06-D3(BJ)": 1.55, "rev-vdW-DF2": 1.4, "RPBE": 1.48, "ωB97M-V": 1.61}, {"member": "H", "note": "Its own record lists a doubt.", "r²SCAN+rVV10": 1.55, "CCSD(T) on a cluster": 1.83, "HSE06-D3(BJ)": 1.61, "rev-vdW-DF2": 1.44, "RPBE": 1.54, "ωB97M-V": 1.71}], "agreement": {"margin": 0.03, "all methods but CCSD(T) on a cluster and RPBE": {"on_each_member's_sign": {"agree": 3, "disagree": 0}, "on_each_pair's_order": {"agree": 3, "disagree": 0}}, "all methods": {"on_each_member's_sign": {"agree": 3, "disagree": 0}, "on_each_pair's_order": {"agree": 3, "disagree": 0}}, "HSE06-D3(BJ) against r²SCAN+rVV10": {"on_each_member's_sign": {"agree": 3, "disagree": 0}, "on_each_pair's_order": {"agree": 3, "disagree": 0}, "mean_difference": 0.09, "mean_absolute_difference_as_percent_of_the_mean_size": 5.9, "mean_absolute_difference_in_changes_between_members_as_percent_of_their_mean_size": 46.2}, "rev-vdW-DF2 against r²SCAN+rVV10": {"on_each_member's_sign": {"agree": 3, "disagree": 0}, "on_each_pair's_order": {"agree": 3, "disagree": 0}, "mean_difference": -0.0867, "mean_absolute_difference_as_percent_of_the_mean_size": 5.7, "mean_absolute_difference_in_changes_between_members_as_percent_of_their_mean_size": 38.5}, "ωB97M-V against r²SCAN+rVV10": {"on_each_member's_sign": {"agree": 3, "disagree": 0}, "on_each_pair's_order": {"agree": 3, "disagree": 0}, "mean_difference": 0.157, "mean_absolute_difference_as_percent_of_the_mean_size": 10.2, "mean_absolute_difference_in_changes_between_members_as_percent_of_their_mean_size": 7.7}, "CCSD(T) on a cluster against r²SCAN+rVV10": {"on_each_member's_sign": {"agree": 3, "disagree": 0}, "on_each_pair's_order": {"agree": 3, "disagree": 0}, "mean_difference": 0.287, "mean_absolute_difference_as_percent_of_the_mean_size": 18.7, "mean_absolute_difference_in_changes_between_members_as_percent_of_their_mean_size": 15.4}, "RPBE against r²SCAN+rVV10": {"on_each_member's_sign": {"agree": 3, "disagree": 0}, "on_each_pair's_order": {"agree": 3, "disagree": 0}, "mean_difference": 0.0, "mean_absolute_difference_as_percent_of_the_mean_size": 0.9, "mean_absolute_difference_in_changes_between_members_as_percent_of_their_mean_size": 23.1}}}, {"quantity": "the saddle's energy from the gas, in eV", "methods_and_checks": ["Plane-wave PAW DFT on slabs in the DFT code, with no zero-point terms. A learned potential proposed the structures, r²SCAN+rVV10 converged them, and any other method is a single point on those. Where 17 saddles from the same search were set against experiments, mostly for small molecules on silicon and metals, r²SCAN+rVV10's energy from the gas was off by 0.38 eV on average (70% of their mean size), and too low in 16. Against seven measured activation energies of eliminations from silanes, halodisilanes and germanes in the gas, r²SCAN+rVV10 with zero-point terms was off by 0.18 eV on average (8%), and missed our mark on the changes between like reactions (0.28 eV off, or about 100% of their mean size). On those molecules ωB97M-V (7%) and CCSD(T) (5%) met our marks. The highest step of one atom's removal didn't predict the measured activation energies of eight whole etches of Si and SiO₂, and missed our mark. Three of those, all by halogens or their atoms, had a stage for which no path to a stable product was found, and the other five were off by 0.8 eV on average (about 80%). RPBE has no dispersion term, so can put a state that dispersion binds, as it does a large adsorbed molecule, far too high. The methods' agreement is therefore also counted without it. A value “on a cluster” is a hybrid's on the slab, corrected to the named method on a cluster that is cut from it, and so isn't independent of that hybrid's."], "members": [{"member": "(OH)", "note": "Its own record lists a doubt.", "r²SCAN+rVV10": 1.05, "CCSD(T) on a cluster": 1.4, "HSE06-D3(BJ)": 1.22, "rev-vdW-DF2": 1.0, "RPBE": 1.39, "ωB97M-V": 1.23}, {"member": "F", "note": "Its own record lists a doubt.", "r²SCAN+rVV10": 1.08, "CCSD(T) on a cluster": 1.39, "HSE06-D3(BJ)": 1.22, "rev-vdW-DF2": 1.06, "RPBE": 1.42, "ωB97M-V": 1.23}, {"member": "H", "note": "Its own record lists a doubt.", "r²SCAN+rVV10": 1.32, "CCSD(T) on a cluster": 1.64, "HSE06-D3(BJ)": 1.43, "rev-vdW-DF2": 1.25, "RPBE": 1.54, "ωB97M-V": 1.5}], "agreement": {"margin": 0.03, "all methods but CCSD(T) on a cluster and RPBE": {"on_each_member's_sign": {"agree": 3, "disagree": 0}, "on_each_pair's_order": {"agree": 2, "disagree": 0, "too_close_to_tell": 1}}, "all methods": {"on_each_member's_sign": {"agree": 3, "disagree": 0}, "on_each_pair's_order": {"agree": 2, "disagree": 0, "too_close_to_tell": 1}}, "HSE06-D3(BJ) against r²SCAN+rVV10": {"on_each_member's_sign": {"agree": 3, "disagree": 0}, "on_each_pair's_order": {"agree": 2, "disagree": 0, "too_close_to_tell": 1}, "mean_difference": 0.14, "mean_absolute_difference_as_percent_of_the_mean_size": 12.2, "mean_absolute_difference_in_changes_between_members_as_percent_of_their_mean_size": 22.2}, "rev-vdW-DF2 against r²SCAN+rVV10": {"on_each_member's_sign": {"agree": 3, "disagree": 0}, "on_each_pair's_order": {"agree": 2, "disagree": 0, "too_close_to_tell": 1}, "mean_difference": -0.0467, "mean_absolute_difference_as_percent_of_the_mean_size": 4.1, "mean_absolute_difference_in_changes_between_members_as_percent_of_their_mean_size": 18.5}, "ωB97M-V against r²SCAN+rVV10": {"on_each_member's_sign": {"agree": 3, "disagree": 0}, "on_each_pair's_order": {"agree": 2, "disagree": 0, "too_close_to_tell": 1}, "mean_difference": 0.17, "mean_absolute_difference_as_percent_of_the_mean_size": 14.8, "mean_absolute_difference_in_changes_between_members_as_percent_of_their_mean_size": 11.1}, "CCSD(T) on a cluster against r²SCAN+rVV10": {"on_each_member's_sign": {"agree": 3, "disagree": 0}, "on_each_pair's_order": {"agree": 2, "disagree": 0, "too_close_to_tell": 1}, "mean_difference": 0.327, "mean_absolute_difference_as_percent_of_the_mean_size": 28.4, "mean_absolute_difference_in_changes_between_members_as_percent_of_their_mean_size": 14.8}, "RPBE against r²SCAN+rVV10": {"on_each_member's_sign": {"agree": 3, "disagree": 0}, "on_each_pair's_order": {"agree": 2, "disagree": 0, "too_close_to_tell": 1}, "mean_difference": 0.3, "mean_absolute_difference_as_percent_of_the_mean_size": 26.1, "mean_absolute_difference_in_changes_between_members_as_percent_of_their_mean_size": 44.4}}}, {"quantity": "the adsorption energy, in eV", "methods_and_checks": ["Plane-wave PAW DFT on slabs in the DFT code, with no zero-point terms. A learned potential proposed the structures, r²SCAN+rVV10 converged them, and any other method is a single point on those. Where 17 saddles from the same search were set against experiments, mostly for small molecules on silicon and metals, r²SCAN+rVV10's energy from the gas was off by 0.38 eV on average (70% of their mean size), and too low in 16. Against seven measured activation energies of eliminations from silanes, halodisilanes and germanes in the gas, r²SCAN+rVV10 with zero-point terms was off by 0.18 eV on average (8%), and missed our mark on the changes between like reactions (0.28 eV off, or about 100% of their mean size). On those molecules ωB97M-V (7%) and CCSD(T) (5%) met our marks. The highest step of one atom's removal didn't predict the measured activation energies of eight whole etches of Si and SiO₂, and missed our mark. Three of those, all by halogens or their atoms, had a stage for which no path to a stable product was found, and the other five were off by 0.8 eV on average (about 80%). RPBE has no dispersion term, so can put a state that dispersion binds, as it does a large adsorbed molecule, far too high. The methods' agreement is therefore also counted without it. A value “on a cluster” is a hybrid's on the slab, corrected to the named method on a cluster that is cut from it, and so isn't independent of that hybrid's."], "members": [{"member": "(OH)", "note": "Its own record lists a doubt.", "r²SCAN+rVV10": -0.54, "CCSD(T) on a cluster": -0.5, "HSE06-D3(BJ)": -0.48, "rev-vdW-DF2": -0.5, "RPBE": -0.19, "ωB97M-V": -0.52}, {"member": "F", "note": "Its own record lists a doubt.", "r²SCAN+rVV10": -0.39, "CCSD(T) on a cluster": -0.35, "HSE06-D3(BJ)": -0.33, "rev-vdW-DF2": -0.34, "RPBE": -0.07, "ωB97M-V": -0.38}, {"member": "H", "note": "Its own record lists a doubt.", "r²SCAN+rVV10": -0.23, "CCSD(T) on a cluster": -0.18, "HSE06-D3(BJ)": -0.19, "rev-vdW-DF2": -0.19, "RPBE": 0.04, "ωB97M-V": -0.21}], "agreement": {"margin": 0.03, "all methods but CCSD(T) on a cluster and RPBE": {"on_each_member's_sign": {"agree": 3, "disagree": 0}, "on_each_pair's_order": {"agree": 3, "disagree": 0}}, "all methods": {"on_each_member's_sign": {"agree": 2, "disagree": 1}, "on_each_pair's_order": {"agree": 3, "disagree": 0}}, "HSE06-D3(BJ) against r²SCAN+rVV10": {"on_each_member's_sign": {"agree": 3, "disagree": 0}, "on_each_pair's_order": {"agree": 3, "disagree": 0}, "mean_difference": 0.0533, "mean_absolute_difference_as_percent_of_the_mean_size": 13.8, "mean_absolute_difference_in_changes_between_members_as_percent_of_their_mean_size": 6.5}, "rev-vdW-DF2 against r²SCAN+rVV10": {"on_each_member's_sign": {"agree": 3, "disagree": 0}, "on_each_pair's_order": {"agree": 3, "disagree": 0}, "mean_difference": 0.0433, "mean_absolute_difference_as_percent_of_the_mean_size": 11.2, "mean_absolute_difference_in_changes_between_members_as_percent_of_their_mean_size": 3.2}, "ωB97M-V against r²SCAN+rVV10": {"on_each_member's_sign": {"agree": 3, "disagree": 0}, "on_each_pair's_order": {"agree": 3, "disagree": 0}, "mean_difference": 0.0167, "mean_absolute_difference_as_percent_of_the_mean_size": 4.3, "mean_absolute_difference_in_changes_between_members_as_percent_of_their_mean_size": 3.2}, "CCSD(T) on a cluster against r²SCAN+rVV10": {"on_each_member's_sign": {"agree": 3, "disagree": 0}, "on_each_pair's_order": {"agree": 3, "disagree": 0}, "mean_difference": 0.0433, "mean_absolute_difference_as_percent_of_the_mean_size": 11.2, "mean_absolute_difference_in_changes_between_members_as_percent_of_their_mean_size": 3.2}, "RPBE against r²SCAN+rVV10": {"on_each_member's_sign": {"agree": 2, "disagree": 1}, "on_each_pair's_order": {"agree": 3, "disagree": 0}, "mean_difference": 0.313, "mean_absolute_difference_as_percent_of_the_mean_size": 81.0, "mean_absolute_difference_in_changes_between_members_as_percent_of_their_mean_size": 25.8}}}, {"quantity": "the reaction energy, in eV", "methods_and_checks": ["Plane-wave PAW DFT on slabs in the DFT code, with no zero-point terms. A learned potential proposed the structures, r²SCAN+rVV10 converged them, and any other method is a single point on those. Where 17 saddles from the same search were set against experiments, mostly for small molecules on silicon and metals, r²SCAN+rVV10's energy from the gas was off by 0.38 eV on average (70% of their mean size), and too low in 16. Against seven measured activation energies of eliminations from silanes, halodisilanes and germanes in the gas, r²SCAN+rVV10 with zero-point terms was off by 0.18 eV on average (8%), and missed our mark on the changes between like reactions (0.28 eV off, or about 100% of their mean size). On those molecules ωB97M-V (7%) and CCSD(T) (5%) met our marks. The highest step of one atom's removal didn't predict the measured activation energies of eight whole etches of Si and SiO₂, and missed our mark. Three of those, all by halogens or their atoms, had a stage for which no path to a stable product was found, and the other five were off by 0.8 eV on average (about 80%). RPBE has no dispersion term, so can put a state that dispersion binds, as it does a large adsorbed molecule, far too high. The methods' agreement is therefore also counted without it. A value “on a cluster” is a hybrid's on the slab, corrected to the named method on a cluster that is cut from it, and so isn't independent of that hybrid's."], "members": [{"member": "(OH)", "note": "Its own record lists a doubt.", "r²SCAN+rVV10": -1.59, "CCSD(T) on a cluster": -1.58, "HSE06-D3(BJ)": -1.39, "rev-vdW-DF2": -1.43, "RPBE": -0.93, "ωB97M-V": -1.66}, {"member": "F", "note": "Its own record lists a doubt.", "r²SCAN+rVV10": -1.59, "CCSD(T) on a cluster": -1.57, "HSE06-D3(BJ)": -1.38, "rev-vdW-DF2": -1.43, "RPBE": -0.97, "ωB97M-V": -1.64}, {"member": "H", "note": "Its own record lists a doubt.", "r²SCAN+rVV10": -1.25, "CCSD(T) on a cluster": -1.21, "HSE06-D3(BJ)": -1.08, "rev-vdW-DF2": -1.15, "RPBE": -0.75, "ωB97M-V": -1.29}], "agreement": {"margin": 0.03, "all methods but CCSD(T) on a cluster and RPBE": {"on_each_member's_sign": {"agree": 3, "disagree": 0}, "on_each_pair's_order": {"agree": 2, "disagree": 0, "too_close_to_tell": 1}}, "all methods": {"on_each_member's_sign": {"agree": 3, "disagree": 0}, "on_each_pair's_order": {"agree": 2, "disagree": 0, "too_close_to_tell": 1}}, "HSE06-D3(BJ) against r²SCAN+rVV10": {"on_each_member's_sign": {"agree": 3, "disagree": 0}, "on_each_pair's_order": {"agree": 2, "disagree": 0, "too_close_to_tell": 1}, "mean_difference": 0.193, "mean_absolute_difference_as_percent_of_the_mean_size": 13.1, "mean_absolute_difference_in_changes_between_members_as_percent_of_their_mean_size": 11.8}, "rev-vdW-DF2 against r²SCAN+rVV10": {"on_each_member's_sign": {"agree": 3, "disagree": 0}, "on_each_pair's_order": {"agree": 2, "disagree": 0, "too_close_to_tell": 1}, "mean_difference": 0.14, "mean_absolute_difference_as_percent_of_the_mean_size": 9.5, "mean_absolute_difference_in_changes_between_members_as_percent_of_their_mean_size": 17.6}, "ωB97M-V against r²SCAN+rVV10": {"on_each_member's_sign": {"agree": 3, "disagree": 0}, "on_each_pair's_order": {"agree": 2, "disagree": 0, "too_close_to_tell": 1}, "mean_difference": -0.0533, "mean_absolute_difference_as_percent_of_the_mean_size": 3.6, "mean_absolute_difference_in_changes_between_members_as_percent_of_their_mean_size": 8.8}, "CCSD(T) on a cluster against r²SCAN+rVV10": {"on_each_member's_sign": {"agree": 3, "disagree": 0}, "on_each_pair's_order": {"agree": 2, "disagree": 0, "too_close_to_tell": 1}, "mean_difference": 0.0233, "mean_absolute_difference_as_percent_of_the_mean_size": 1.6, "mean_absolute_difference_in_changes_between_members_as_percent_of_their_mean_size": 8.8}, "RPBE against r²SCAN+rVV10": {"on_each_member's_sign": {"agree": 3, "disagree": 0}, "on_each_pair's_order": {"agree": 2, "disagree": 0, "too_close_to_tell": 1}, "mean_difference": 0.593, "mean_absolute_difference_as_percent_of_the_mean_size": 40.2, "mean_absolute_difference_in_changes_between_members_as_percent_of_their_mean_size": 47.1}}}]}